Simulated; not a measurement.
{"formula": "Rb3MnCl6", "space_group": "P2_1/c", "property": "magnetic ordering temperature, exchange couplings and magnons", "method": {"name": "r²SCAN+U+rVV10 (U = 1.7 eV on Mn) fit to collinear orders' energies, with a classical Monte Carlo", "program": "The DFT code and UppASD 6.0.2", "known_error": "On oxides and fluorides with a U it was mostly too low, and came within a quarter of the measured ordering temperature for 7 of 9 in our first test but only 1 of 11 in a second, where it gave 0.1 to 2 times the measured one, and it was far too high for a ferromagnetic iodide."}, "notes": ["These values belong to the calculated collinear order, which may well not be the real one, and another order would have others.", "The couplings are from the energies of collinear orders, with the relaxed crystal held. 13 runs were made, in cells of up to 40 atoms. The k-meshes have 16 to 36 points.", "The Curie–Weiss temperature is much rougher than an ordering temperature, and can have the wrong sign where couplings compete.", "With the same couplings, quantum spins S would have mean-field and Curie–Weiss temperatures (S + 1)/S times as large as these classical ones.", "With a U the couplings and magnons may still be too strong. Classical spins order too low, which can hide that in the temperature.", "The remaining notes are on the crystal's structure and ground state.", "In our tests on five chlorides and bromides, the gap in r²SCAN with a U was up to 1.5 eV too narrow.", "r²SCAN+U+rVV10 can choose the wrong magnetic order, or give one to a crystal that really has none."], "caution": "Some of these results are doubtful; see the notes after them.", "values": {"curie_temperature_K": null}, "structure": {"cell": {"a": 7.193, "b": 8.042, "c": 12.76, "beta": 124.82}, "sites": [["Rb", "2a", 0, 0, 0], ["Rb", "4e", 0.2886, 0.0811, 0.7559], ["Mn", "2d", 0.5, 0, 0.5], ["Cl", "4e", 0.1949, 0.0327, 0.2901], ["Cl", "4e", 0.2668, 0.6519, 0.039], ["Cl", "4e", 0.3987, 0.2249, 0.06]], "relaxed_in": "r²SCAN+U+rVV10 (U = 1.7 eV on Mn)", "starting_structure": "a calculated one from the Alexandria database"}, "ground_state": {"method": "r²SCAN+U+rVV10", "program": "dft", "energy_above_hull_meV_per_atom": 43, "magnetic_order": "ferromagnetic", "kind_of_order_is_decided_in_this_method": false}, "notes_on_the_results": {"notes": ["The fit is too poor for any of the figures below to be given as a value. Such a misfit comes from couplings of more than two spins, from orbitals that are filled differently in different orders, or from longer couplings than could be fitted.", "They are fitted to E = −Σ J e·e over pairs of unit vectors, so a positive J favours parallel spins. There are 4 couplings, out to 8.0 Å, which take in those of longer bonds. Of the couplings, 3 are too small to tell from none, and taken as none. The fit misses the energies by 0.05 meV per spin, where those energies span 0.23 meV per spin. The spins are Mn 4.0 μB, by the orders' net moments.", "The chief couplings in meV, each with the first atom's number of such neighbours: Mn–Mn +0.04 (4 at 7.50 Å).", "All of one atom's couplings add up to: Mn +0.15 meV.", "In the model this order is stable against every small turn, so no spiral, canting or other order lies lower.", "In a classical Monte Carlo (UppASD) it orders at 0.25 K, against 0.58 K in mean field. In one direction its order has next to no stiffness, since its layers or chains are hardly coupled or since couplings cancel, and a lone layer or chain of such spins never quite orders. So the Monte Carlo's figure is only an estimate: the temperature at which the order spreads across the finite sample that was simulated, or across one of its layers. Whether and where the real crystal orders would depend on its anisotropy and on quantum fluctuations, which are left out. The Curie–Weiss temperature is +0.58 K for these classical spins.", "Magnons, by UppASD's linear spin-wave theory without anisotropy: their band is 0.15 meV wide, and some spins twist almost freely, at least in one direction, so no stiffness is given for the long waves.", "The remaining notes are on the crystal's structure and ground state.", "The magnetic order is undecided, since the lowest states are too close to rank with confidence. The spins lie 7.2 Å or more apart and hardly couple, so they would be paramagnetic at all but the lowest temperatures."]}, "run_times": {"this_property": ["r²SCAN+U+rVV10 single point, 13 runs (spin-polarised): from 23 s (20 atoms, 36 k-points) to 91 s (40 atoms, 18 k-points) on 16 vCPUs (Intel Xeon), summing to 11 min.", "UppASD, classical Heisenberg Monte Carlo temperature scan with the model's ground state and spin waves (2 spins and 4 couplings per cell, supercells of some thousands of spins): 31 s on 16 vCPUs (AMD EPYC).", "Together these used 3.0 vCPU-hours."]}}